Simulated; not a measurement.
{"formula": "MoO3", "space_group": "Pnma", "property": "the phonon spectrum, its stability, and the vibrational entropy and zero-point energy", "method": {"name": "harmonic phonons, starting from the crystal as relaxed in r²SCAN+rVV10", "program": "dft", "settings": {"functional": "PBEsol"}, "run_in": "PBEsol", "as_run": ["The crystal was first relaxed again in that method, from 12.36 to 13.82 Å³ per atom (12% more than in r²SCAN+rVV10, with a 13% longer). That method has no dispersion forces, so the low modes that move whole layers, chains or molecules are unsure.", "The LO–TO splitting is from Born charges and ε∞ found by perturbation theory with PBEsol."], "by_quantity": ["highest phonon at Γ without LO–TO splitting: PBEsol, harmonic, on the crystal relaxed again in that; relaxed again to an a axis 13% longer than its ground state's"], "in_general": "Force constants come from frozen waves, after relaxing the crystal again if the functional is another, and the LO–TO splitting from Born charges. Anharmonicity is left out, so a structure that heat keeps stable can have imaginary modes. Soft modes depend strongly on the cell, and therefore on the functional. Nine in ten simple crystals' entropies lie within 6% of measured ones (76 tests; CRC Handbook; Robie and Hemingway, 1995). The DFT code gives the forces and Born charges. Our own scripts find the force constants and frequencies at the calculated wavevectors. phonopy interpolates between them, and the scripts sum over its modes."}, "notes": ["Dispersion: every mode's frequency in cm⁻¹ along three lines from Γ, in the reciprocal axes of the conventional cell, up to the wave that doubles the primitive cell. A point with * is interpolated. At ζ = 0 the modes have the field of a long wave along that line. On a superlattice under 10 Å across, a low mode with * can be off by half or more, as one was in HfVGe."], "caution": "Some of these results are doubtful; see the notes after them.", "structure": {"cell": {"a": 13.766, "b": 3.677, "c": 3.907}, "sites": [["Mo", "4c", 0.105, 0.25, 0.0779], ["O", "4c", 0.0889, 0.25, 0.5205], ["O", "4c", 0.2256, 0.25, 0.0345], ["O", "4c", 0.4338, 0.25, 0.4999]], "relaxed_in": "r²SCAN+rVV10", "starting_structure": "a measured one from the Crystallography Open Database"}, "values": {"has_no_imaginary_phonon_by_PBEsol": null, "lowest_optical_phonon_at_Γ_(negative_if_imaginary)_by_PBEsol_in_cm⁻¹": "14 (relaxed again to an a axis 13% longer than its ground state's)", "highest_phonon_at_Γ_without_the_LO_shift_by_PBEsol_in_cm⁻¹": "1037 (relaxed again to an a axis 13% longer than its ground state's)", "lowest_phonon_among_the_waves_that_double_the_cell_(negative_if_imaginary)_by_PBEsol_in_cm⁻¹": "10 (relaxed again to an a axis 13% longer than its ground state's)", "most_imaginary_phonon_(negative_or_0_if_there_is_none)_by_PBEsol_in_cm⁻¹": null, "top_of_the_phonon_spectrum_by_PBEsol_in_cm⁻¹": "1039 (relaxed again to an a axis 13% longer than its ground state's)", "mean_phonon_frequency_by_PBEsol_in_cm⁻¹": null, "ratio_of_the_lowest_phonon_gap's_upper_edge_to_its_lower_(1_if_there_is_no_gap)_by_PBEsol": null, "zero-point_energy_by_PBEsol_in_meV_per_atom": null, "vibrational_entropy_at_298_K_by_PBEsol_in_J/(K·mol_of_atoms)": null, "harmonic_heat_capacity_at_298_K_by_PBEsol_in_J/(K·mol_of_atoms)": null}, "notes_on_the_results": {"notes": ["Harmonic phonons with PBEsol, by frozen waves at 8 distinct wavevectors, interpolated by phonopy from a superlattice that is at least 7 Å across. One further wave was calculated apart, and the interpolation doesn't use it. The crystal was first relaxed again in that method, from 12.36 to 13.82 Å³ per atom (12% more than in r²SCAN+rVV10, with a 13% longer). That method has no dispersion forces, so the low modes that move whole layers, chains or molecules are unsure. The LO–TO splitting is from Born charges and ε∞ found by perturbation theory with PBEsol.", "Structure in PBEsol: {\"group\": \"Pnma\", \"cell\": {\"a\": 15.548, \"b\": 3.676, \"c\": 3.868}, \"sites\": [[\"Mo\", \"4c\", 0.094, 0.25, 0.068], [\"O\", \"4c\", 0.0794, 0.25, 0.5192], [\"O\", \"4c\", 0.2011, 0.25, 0.0302], [\"O\", \"4c\", 0.4404, 0.25, 0.4979]]} Neighbours: Mo has 6 O (5 at 1.67 to 2.13 and 1 at 2.40 Å) [MoO₆ octahedron, uneven bonds, angles 73 to 105°]. O1 has 2 Mo at 1.76 and 2.13 Å (167° apart). O2 has 1 Mo at 1.67 Å. O3 has 3 Mo (2 at 1.93 and 1 at 2.40 Å, the nearest two 144° apart). The shortest Mo–Mo distance is 3.49 Å.", "Stability: not settled. Although no mode is imaginary at the wavevectors that were calculated, the interpolation makes 0.9% of the modes between them imaginary, down to 46i cm⁻¹. Calculated directly at q = (0, 1/6, 0), where it gave 43i, the lowest mode is 26 cm⁻¹. At its other dips, calculated directly, the lowest mode is 27 cm⁻¹ at q = (1/2, 0, 1/6). Here q is in the reciprocal axes of the conventional cell.", "At Γ the optical modes are at 14, 26, 28, 72, 78, 100, 106, 130, 130, 174, 187, 192, 206, 219, 228, 234, 242, 250, 257, 265, 268, 319, 319, 319, 320, 338, 341, 346, 347, 419, 446, 446, 460, 538, 538, 632, 632, 738, 741, 741, 744, 995, 1034, 1037 and 1037 cm⁻¹. That is without the field of a longitudinal wave, with which the highest is 1039 cm⁻¹. No mode elsewhere is higher.", "On the zone's boundary, where a wave doubles the cell, the lowest mode at each point is 10 cm⁻¹ at q = (1/2, 0, 0), 63 cm⁻¹ at q = (0, 0, 1/2), 63 cm⁻¹ at q = (1/2, 0, 1/2), 77 cm⁻¹ at q = (0, 1/2, 1/2), 79 cm⁻¹ at q = (1/2, 1/2, 1/2), 102 cm⁻¹ at q = (0, 1/2, 0) and 103 cm⁻¹ at q = (1/2, 1/2, 0). The softest has 67% of its kinetic energy on Mo and 33% on O, and moves the atoms mostly along a.", "The following don't count as values, since they need every mode to be real, which is in doubt. With every imaginary mode, which is 0.9% of all, taken as a real one of the same size, the sums over the zone give a mean frequency of 398 cm⁻¹, a zero-point energy of 74.0 meV per atom, and at 298 K an entropy of 20.1 and a heat capacity of 18.2 J/(K·mol of atoms). The lowest gap in the spectrum runs from 477 to 508 cm⁻¹.", "Along (ζ, 0, 0), ζ = 0: 0 (×3), 14, 26, 28, 72, 78, 100, 106, 130, 130, 174, 187, 192, 206, 219, 228, 234, 243, 250, 257, 265, 268, 319, 319, 320, 323, 338, 341, 347, 347, 446, 446, 460 (×2), 538 (×2), 632 (×2), 741, 741, 744, 745, 1034, 1037 (×2), 1039; ζ = 1/4*: 5, 10, 10, 13, 24, 25, 73, 77, 100, 105, 130, 130, 175, 183, 196, 205, 220, 226, 236, 242, 251, 255, 266, 268, 319 (×2), 321, 323, 338, 341, 347, 347, 446, 446, 460 (×2), 538 (×2), 632 (×2), 741, 741, 744, 745, 1035, 1036, 1038, 1039; ζ = 1/2: 10 (×2), 18 (×2), 19 (×2), 75 (×2), 103 (×2), 130 (×2), 179 (×2), 201 (×2), 222 (×2), 239 (×2), 253 (×2), 267 (×2), 319 (×2), 322 (×2), 340 (×2), 347 (×2), 446 (×2), 460 (×2), 538 (×2), 633 (×2), 741 (×2), 745 (×2), 1035 (×2), 1039 (×2).", "Along (0, ζ, 0), ζ = 0: 0 (×3), 14, 26, 28, 72, 78, 100, 106, 130, 130, 185, 187, 192, 206, 219, 228, 234, 242, 257, 265, 268, 319, 319, 319, 320, 338, 341, 346, 347, 350, 419, 446, 446, 460, 538, 632 (×2), 738, 741, 741, 744, 834, 994, 1034, 1037 (×2); ζ = 1/4*: 30, 34, 74, 79, 96, 98, 110, 114, 143, 144, 153, 155, 220, 221, 228, 231, 233, 240, 245, 252, 306, 306, 319, 320, 332, 333, 336, 338, 364, 368, 373, 380, 385, 391, 418, 418, 716, 721, 735, 737, 741, 751, 785, 840, 997, 1018, 1020, 1026; ζ = 1/2: 102 (×2), 104 (×2), 118 (×2), 120 (×2), 124 (×2), 128 (×2), 247 (×2), 248 (×2), 259 (×2), 260 (×2), 318 (×2), 318 (×2), 343 (×4), 371 (×2), 372 (×2), 425 (×2), 427 (×2), 732 (×2), 732 (×2), 802 (×2), 803 (×2), 1008 (×2), 1008 (×2).", "Along (0, 0, ζ), ζ = 0: 0 (×3), 14, 26, 28, 72, 78, 100, 106, 130, 130, 174, 187, 192, 206, 219, 228, 234, 242, 250, 257, 265, 268, 319, 319, 320, 334, 338, 341, 346, 377, 419, 446, 446, 477, 538 (×2), 632 (×2), 738, 741, 741, 948, 994, 1034, 1037, 1037; ζ = 1/4*: 17, 21, 52, 60, 100, 105, 119, 122, 130, 134, 148, 153, 201, 204, 204, 207, 213, 218, 235, 237, 273, 274, 291, 292, 315, 315, 327, 330, 366, 366, 376, 378, 428, 436, 448, 454, 525 (×2), 624 (×2), 854, 872, 886, 950, 999, 1023, 1033, 1033; ζ = 1/2: 63 (×2), 91 (×2), 101 (×2), 101 (×2), 103 (×2), 136 (×2), 215 (×2), 216 (×2), 251 (×2), 275 (×2), 293 (×2), 314 (×2), 323 (×2), 334 (×2), 388 (×2), 391 (×2), 440 (×2), 451 (×2), 508 (×2), 613 (×2), 936 (×2), 943 (×2), 1011 (×2), 1027 (×2).", "In PBEsol the crystal relaxed again to an a axis 13% longer than its ground state's. So a difference from a value for the ground state's structure may be partly the structure's."], "on_the_method": {"caveats": ["Harmonic phonons with PBEsol, by frozen waves at 8 distinct wavevectors, interpolated by phonopy from a superlattice that is at least 7 Å across. One further wave was calculated apart, and the interpolation doesn't use it. The crystal was first relaxed again in that method, from 12.36 to 13.82 Å³ per atom (12% more than in r²SCAN+rVV10, with a 13% longer). That method has no dispersion forces, so the low modes that move whole layers, chains or molecules are unsure.", "Stability: not settled.", "The following don't count as values, since they need every mode to be real, which is in doubt. With every imaginary mode, which is 0.9% of all, taken as a real one of the same size, the sums over the zone give a mean frequency of 398 cm⁻¹, a zero-point energy of 74.0 meV per atom, and at 298 K an entropy of 20.1 and a heat capacity of 18.2 J/(K·mol of atoms).", "In PBEsol the crystal relaxed again to an a axis 13% longer than its ground state's. So a difference from a value for the ground state's structure may be partly the structure's."]}}, "run_times": {"this_calculation": ["PBEsol single point, 20 runs (16 atoms): from 2 s (50 k-points) to 16 s (128 k-points) on 4 vCPUs (AMD EPYC), summing to 4.2 min.", "PBEsol single point, 62 runs: from 8 s (32 atoms, 64 k-points) to 2.6 min (96 atoms, 27 k-points) on 16 vCPUs, summing to 24 min.", "PBEsol relaxation, 2 runs (16 atoms): 18 s (36 k-points, 3 steps) and 65 s (50 k-points, 28 steps) on 4 vCPUs (AMD EPYC).", "PBEsol relaxation (16 atoms, 180 k-points, 2 steps): 5 s on 16 vCPUs (AMD EPYC).", "PBEsol single point with band energies, 3 runs (16 atoms, 36 k-points): from 5 s (bands at 7 k-points) to 11 s (bands at 71 k-points) on 4 vCPUs (AMD EPYC), summing to 22 s.", "PBEsol DFPT permittivity and Born charges with their ground state (16 atoms, 64 k-points, 128-point k-mesh for the field's response in a reduced basis): 29 s on 16 vCPUs (AMD EPYC).", "phonopy, phonon spectrum and thermal properties from given force constants (16 atoms): 3 s on 4 vCPUs (AMD EPYC).", "phonopy, phonon dispersion from given force constants (16 atoms): 1 s on 4 vCPUs (AMD EPYC).", "Together these used 6.9 vCPU-hours."]}}